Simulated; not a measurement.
{"formula": "Cr2CoPd9", "space_group": "P4/mmm", "property": "plasma frequency and Fermi velocity", "method": {"name": "r²SCAN", "program": "The DFT code and BoltzTraP2 26.3.1", "known_error": "In our tests on 28 metals, its plasma frequencies missed the measured ones by 13% in the median and were mostly too high, most of all in the magnets Fe and FeSn, at 1.7 and 2.6 times the measured."}, "notes": ["BoltzTraP2 interpolated the bands from 2669 irreducible k-points. The sums over the Fermi surface are at 300 K, without spin–orbit coupling. The plasma frequency is Drude's, unscreened. All electrons are taken to have one mean free path λ, which isn't calculated. Correlations that make electrons heavier are left out.", "These are the figures of the magnetic order that is given, and can change much with that order.", "The remaining notes are on the crystal's structure and ground state.", "r²SCAN puts the magnetic metals Cr, Fe and Co too low in energy beside many of their compounds, so one that has been made can seem unstable, most of all where that element is among its competing phases.", "r²SCAN can give a metal moments that are too large, or that the real one lacks, and can choose the wrong order."], "structure": {"cell": {"a": 3.867, "c": 11.703}, "sites": [["Cr", "2g", 0, 0, 0.3326], ["Co", "1a", 0, 0, 0], ["Pd", "1c", 0.5, 0.5, 0], ["Pd", "2e", 0, 0.5, 0.5], ["Pd", "2h", 0.5, 0.5, 0.3318], ["Pd", "4i", 0, 0.5, 0.1642]], "relaxed_in": "r²SCAN", "starting_structure": "a calculated one from the Alexandria database"}, "values": {"plasma_frequency_eV": 3.34, "rms_fermi_velocity_1e5_m_per_s": 2.26, "resistivity_times_mean_free_path_1e-16_ohm_m2": 12.1, "lowest_plasma_frequency_eV": 2.46, "highest_plasma_frequency_eV": 3.7, "resistivity_times_mean_free_path_along_best_axis_1e-16_ohm_m2": 10.5, "resistivity_times_mean_free_path_along_worst_axis_1e-16_ohm_m2": 17.7}, "ground_state": {"method": "r²SCAN", "program": "dft", "energy_above_hull_meV_per_atom": 16, "magnetic_order": "antiferromagnetic"}, "notes_on_the_results": {"notes": ["The plasma frequency is 3.70 eV in the ab plane and 2.46 along c, with a root mean square of 3.34. On their own k-mesh, these sums have 1.22 states per eV and atom at the Fermi level.", "The resistivity times λ is 10.5 × 10⁻¹⁶ Ω m² in the ab plane and 17.7 along c, with a harmonic mean of 12.1."]}, "run_times": {"this_property": ["r²SCAN single point with band energies, 35 runs (24 atoms, 243 k-points, spin-polarised): from 52 s (bands at 30 k-points) to 4.5 min (bands at 160 k-points) on 16 vCPUs (AMD EPYC), summing to 69 min.", "BoltzTraP2, band interpolation and Boltzmann transport, 6 runs (24 atoms): from 5 s (42 bands, 30 irreducible k-points) to 1.7 min (46 bands, 2,669 irreducible k-points) on 4 vCPUs (AMD EPYC), summing to 2.5 min.", "Together these used 19 vCPU-hours."]}}